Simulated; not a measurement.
{"formula": "RbEuSiS4", "space_group": "P2_12_12_1", "property": "orbital make-up of the electronic states", "method": {"name": "r²SCAN+rVV10, with Löwdin's projections of the states", "program": "our DFT code", "known_error": "In our tests on 61 crystals, our DFT code and VASP agreed within 0.05 eV on a centre and 1 point on a share nine times in ten, but another choice of orbitals often changes a share by 10 to 60% of itself, and typically moves a centre by 0.1 eV, or by 0.3 for an early metal's d and 0.7 for a metal's p."}, "notes": ["Our DFT code projects the states on free atoms' orbitals, made orthogonal by Löwdin's method, and our own script averages over energy, so counts and shares are approximate.", "A shell's centre is the mean energy of the middle 80% of its filled states, over all its element's atoms, and its marks are the means around their 10% and 90% points. Its count includes its share of the bonds, so a formally empty shell has one too.", "Energies are from the Fermi level, and states are counted down to −12 eV, or −17 for Rb 4p, Eu 5d, Si 3p and S 3p. A shell may have gaps between its marks, so its centre is a mean and needn't be a level. Weight in a distant band can pull a mark far out, and the centre too.", "Densities of states are of both spins, and are converged to about 5%, except beside narrow peaks and in dips. Those at the Fermi level are averaged over about 0.1 eV, so beside a steep edge they take in its tail.", "The empty d shell of Rb isn't projected on, though those of Ca, Sr and Ba are. So the other atoms' figures take in part of that weight, and can read up to about a fifth higher than they would beside one of those three.", "The rest of the states lies in shells that aren't named, such as most elements' outer s, or in no orbital, as between the atoms. Most metals' empty p shells aren't projected on, so their neighbours' counts and shares take in part of that weight.", "The d shell of Eu is wide enough to take in part of the neighbours' states, so its weight in the filled states and at the Fermi level can be too high.", "These states are calculated without spin–orbit coupling, which would split Eu 4f and Rb 4p.", "The remaining notes are on the crystal's structure and ground state.", "r²SCAN can make the volume of a compound of divalent Eu 5% too small. It also binds trivalent Eu too weakly, by about 0.6 eV for each Eu atom beyond its usual error, in our test against measurement."], "caution": "The crystal's structure or ground state is in some doubt; see the notes after the results.", "values": {"filled_shells": {"Rb 4p": {"electrons_per_atom": 6.0, "centre_eV": -10.03, "lower_mark_eV": -10.1, "upper_mark_eV": -10.0}, "Eu 5d": {"electrons_per_atom": 1.7, "centre_eV": null, "lower_mark_eV": null, "upper_mark_eV": -0.8}, "Eu 4f": {"electrons_per_atom": 6.4, "centre_eV": -1.04, "lower_mark_eV": -1.6, "upper_mark_eV": -0.5}, "Si 3p": {"electrons_per_atom": 2.2, "centre_eV": null, "lower_mark_eV": null, "upper_mark_eV": -3.0}, "S 3p": {"electrons_per_atom": 4.7, "centre_eV": -1.89, "lower_mark_eV": -4.4, "upper_mark_eV": -0.5}}, "states_at_the_fermi_level_per_eV_per_atom": 0.2, "mean_states_per_eV_per_atom_in_ranges_from_the_fermi_level": {"−1.5 to 0 eV": 1.43, "−0.3 to 0 eV": 0.24, "0 to 0.3 eV": 0.45, "0 to 1.5 eV": 0.095}, "shares_at_the_fermi_level_percent": {"Eu 4f": 56, "S 3p": 40, "Eu 5d": 2, "the rest": 2}, "states_at_the_fermi_level_per_eV_per_atom_of_its_element": {"Eu 5d": 0.029, "Eu 4f": 0.78, "Si 3p": 0.002, "S 3p": 0.14}}, "structure": {"cell": {"a": 6.486, "b": 6.684, "c": 16.856}, "sites": [["Rb", "4a", 0.0253, 0.0064, 0.0329], ["Eu", "4a", 0.2122, 0.0327, 0.7764], ["Si", "4a", 0.2141, 0.5143, 0.1612], ["S", "4a", 0.0418, 0.0147, 0.4153], ["S", "4a", 0.0687, 0.2544, 0.6392], ["S", "4a", 0.1113, 0.7527, 0.6484], ["S", "4a", 0.1129, 0.5611, 0.2797]], "relaxed_in": "r²SCAN+rVV10", "starting_structure": "a calculated one from the Materials Project"}, "ground_state": {"method": "r²SCAN+rVV10", "program": "our DFT code", "energy_above_hull_meV_per_atom": 0, "magnetic_order": "ferromagnetic", "kind_of_order_is_decided_in_this_method": false}, "notes_on_the_results": {"notes": ["Part of Eu 5d lies far down, among the s bands, which pull its lower mark down to −12.3 eV, and can pull its centre too, which comes out at −4.02 eV, so neither is given as a value.", "Part of Si 3p lies far down, among the s bands, which pull its lower mark down to −12.1 eV, and can pull its centre too, which comes out at −6.48 eV, so neither is given as a value.", "Within 1.5 eV of the Fermi level the density of states, per eV and atom and averaged over about 0.1 eV, is highest (2.25) at −0.85 eV. It stays above half of that from −1.73 to −0.38 eV, which reaches beyond those 1.5 eV. Within 1.5 eV of the Fermi level it is lowest (0.000) at the upper end of that range.", "The remaining notes are on the crystal's structure and ground state.", "Learned potentials relaxed some other structures of this formula and put them higher, and DFT didn't calculate them, so one may still be lower.", "Its Eu has a moment of about 6 μB, which marks it as trivalent, or nearly so. The real trivalent ion has no moment in its ground state, since its orbital moment, which is left out here, cancels its spin. r²SCAN+rVV10 also puts its one empty majority-spin 4f level at or just above the Fermi level, which closes any real gap or makes it far too narrow.", "The magnetic order is undecided, since the lowest states are too close to rank with confidence.", "r²SCAN puts europium's filled 4f states too high, which often closes a gap, and then makes its magnetic order unreliable. In that functional the crystal's electrons nearly fill whole bands, so the real one may well be a semiconductor.", "r²SCAN+rVV10 can choose the wrong magnetic order in a metal."]}, "run_times": {"this_property": ["Our DFT code, r²SCAN+rVV10 single point with density of states (28 atoms, 108 k-points, 400-point k-mesh for the density of states, spin-polarised): 12 min on 16 vCPUs (AMD EPYC)."]}}